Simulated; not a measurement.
{"formula": "PdGe", "space_group": "Pnma", "property": "dilute substitutional solute", "of": {"solute": "Ti"}, "method": {"name": "r²SCAN supercell, relaxed in a fixed cell and corrected for its strain", "program": "dft", "known_error": "In pure non-magnetic metals, plain r²SCAN missed 22 measured heats of solution by 0.13 eV on average and up to 0.5, 32 changes of volume by 0.6 Å³ and up to 3.8, with transition metals' the worst, and 18 bindings with a vacancy by 0.07 eV and up to 0.2, and all three heats at saturation were 0.3 to 0.7 eV too high; no compound was checked."}, "notes": ["One atom of Ti took the place of one of Pd or Ge in a supercell of 64 atoms that repeats every 11.1 Å, and the atoms were relaxed in the fixed cell. Each of two unlike sites was calculated."], "values": {"replaces": "Pd", "heat_of_solution_from_its_element_eV": -0.52, "chemical_potential_of_the_replaced_atom_for_that_heat_from_its_element_eV": -0.84, "heat_of_solution_at_saturation_eV": 0.84, "change_of_volume_Å3_per_solute_atom": 1.8}, "structure": {"cell": {"a": 5.764, "b": 3.572, "c": 6.27}, "sites": [["Pd", "4c", 0.0032, 0.25, 0.191], ["Ge", "4c", 0.1853, 0.25, 0.5786]], "relaxed_in": "r²SCAN", "starting_structure": "a measured one from the Crystallography Open Database"}, "ground_state": {"method": "r²SCAN", "program": "dft", "energy_above_hull_meV_per_atom": 0, "magnetic_order": "none"}, "notes_on_the_results": {"notes": ["Its heat of solution on Pd is −0.52 eV, counted from ω-Ti (space group P6/mmm, lower in r²SCAN than its usual form), so dissolving it gives off heat. That is for the growth of the host that favours the solute most, with a chemical potential, counted from the element at 0 K, of −0.84 eV for Pd, in equilibrium with elemental Ge. The heat would be 0.23 eV on Ge, in the growth that favours each. So those differences needn't be site preferences. The Ti prefers the site of Pd to that of Ge by 0.86 eV where the host is grown poorest in Pd, and the site of Pd to that of Ge by 0.64 eV where it is poorest in Ge. At saturation the heat on Pd is 0.84 eV, with chemical potentials, counted from the elements at 0 K, of −1.37 eV for Ti and −0.84 eV for Pd, in equilibrium with elemental Ge and solid TiPdGe from the Materials Project. The higher the heat at saturation, the less dissolves.", "With the Ti on Pd, relaxing moves the nearest atoms: 6 Ge by between 0.05 Å inwards and 0.09 Å outwards; 4 Pd by 0.04 Å outwards on average. The Ti ends 0.13 Å off the site, and as nearest neighbours has 6 Ge at 2.51 to 2.64 Å and 4 Pd at 2.89 to 3.09 Å. By the cell's stress and the host's bulk modulus, each atom of Ti would swell the crystal by 1.8 Å³, or 11% of a mean atom's volume. The Ti has next to no moment.", "On Ge the Ti would change the volume by +0.8 Å³, and has 6 Pd at 2.54 to 2.77 Å and 2 Ge at 2.79 Å.", "No site between the atoms was calculated. Each cell was relaxed again after the Ti had been pushed 0.3 Å off its place, so that no symmetry could hold it. That gained no more than 0.02 eV. A lower form may still have been missed. Zero-point motion and the entropy of vibrations are left out."]}, "run_times": {"this_property": ["Choice of a supercell: 2 s on 16 vCPUs (Intel Xeon).", "r²SCAN single point (8 atoms, 1,152 k-points): 13 s on 16 vCPUs (AMD EPYC).", "r²SCAN single point, 6 runs: from 9 s (8 atoms, 1,152 k-points) to 3.9 min (64 atoms, 144 k-points) on 16 vCPUs (AMD EPYC), summing to 11 min.", "r²SCAN relaxation in a fixed cell, 6 runs (64 atoms, 16 k-points): from 52 s (4 steps) to 99 s (6 steps) on 16 vCPUs (AMD EPYC), summing to 7.3 min.", "Together these used 5.1 vCPU-hours.", "Its runs, timed or not, include those on the perfect crystal, but not any shared ones behind its elements' energies and its competing phases."]}}